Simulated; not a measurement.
{"formula": "C18H14Te", "space_group": "C2/c", "property": "relaxed structure and formation energy", "method": {"name": "r²SCAN+rVV10", "program": "dft", "known_error": "On molecular and organic crystals with hydrogen in our tests, none with a Hubbard U, it put 14 formation energies 0.1 eV per atom below their measured enthalpies, and made volumes 5% too small, on average. Its competing phases and elements may have used any of our builds. Put on one zero, their energies agreed within 0.13 meV per atom in nine of ten, but about one magnetic run in fifty ended in another state."}, "notes": ["The values with spin–orbit coupling rest on a further run, with no atom moved. All the others leave it out.", "The hull is built from a list of measured and predicted phases of these elements, in the same method. Most of those were relaxed by a learned potential and then loosely by DFT, which in a few left the potential's cell as it was.", "The formation energy leaves out zero-point energy, which matters with so much hydrogen.", "The cohesive energy is relative to free atoms, and not to free molecules.", "An organic compound can lie far above the hull and still keep, since its bonds change only over high barriers.", "The groups are judged by their atoms' distances, and leave out bonds to metals.", "A label such as C1 counts that element's sites, in the structure's order.", "Our list of phases has no other structure of this formula, so none was compared.", "In a crystal of molecules, the gap in r²SCAN+rVV10 was typically 35 to 45% narrower than by G₀W₀ in our tests."], "values": {"formation_energy_eV_per_atom": 0.149, "energy_above_hull_meV_per_atom": 285, "cohesive_energy_eV_per_atom": 5.12, "band_gap_eV": 2.53, "gap_is_direct": false, "least_direct_gap_eV": 2.54, "density_g_per_cm3": 1.75, "volume_Å3_per_atom": 10.3, "magnetic_order": "none", "formation_energy_with_spin_orbit_eV_per_atom": 0.149, "band_gap_with_spin_orbit_eV": 2.54, "least_direct_gap_with_spin_orbit_eV": 2.55, "covalent_groups_of_non_metals_per_formula_unit": {"C18H14Te": 1}, "dimensions_of_bonding": 0, "is_polar": false, "nearest_neighbours_Å": {"C–H": 1.08, "C–C": 1.22, "C–Te": 2.03}, "neighbours": {"C1": "1 C at 1.22 Å and 1 Te at 2.03 Å (C–C–Te 176°)", "C2": "2 C at 1.22 and 1.42 Å (175° apart)", "C3, C5, C6 and C8": "1 H at 1.08 to 1.09 Å and 2 C at 1.38 to 1.41 Å (C–C–C 120 to 121°)", "C4 and C7": "3 C at 1.40 to 1.50 Å", "C9": "3 H at 1.09 Å and 1 C at 1.50 Å", "H1, H2, H3, H4, H5, H6 and H7": "1 C at 1.08 to 1.09 Å", "Te": "2 C at 2.03 Å (93° apart)"}, "lowest_mixture_of_other_formulas": [{"formula": "CH4", "space_group": "I-43m", "share_of_atoms": 0.53, "formation_energy_eV_per_atom": -0.258, "structure_is_from": "the Materials Project"}, {"formula": "C", "share_of_atoms": 0.439}, {"formula": "Te", "share_of_atoms": 0.03}], "energy_above_that_mixture_meV_per_atom": 285}, "structure": {"cell": {"a": 25.355, "b": 4.868, "c": 11.205, "beta": 100.54}, "sites": [["C", "8f", 0.0436, 0.1687, 0.3564], ["C", "8f", 0.0716, 0.3428, 0.415], ["C", "8f", 0.1011, 0.3493, 0.0892], ["C", "8f", 0.1063, 0.4521, 0.975], ["C", "8f", 0.1366, 0.1528, 0.1463], ["C", "8f", 0.1475, 0.3488, 0.9192], ["C", "8f", 0.1779, 0.0516, 0.0917], ["C", "8f", 0.1825, 0.1521, 0.9772], ["C", "8f", 0.2161, 0.163, 0.6518], ["H", "8f", 0.0691, 0.4256, 0.1327], ["H", "8f", 0.1319, 0.0771, 0.2349], ["H", "8f", 0.1515, 0.4261, 0.8305], ["H", "8f", 0.2009, 0.3688, 0.6251], ["H", "8f", 0.2146, 0.0754, 0.9342], ["H", "8f", 0.2215, 0.151, 0.7504], ["H", "8f", 0.2554, 0.1421, 0.626], ["Te", "4e", 0, 0.882, 0.25]], "relaxed_in": "r²SCAN+rVV10", "before_relaxation": {"source": "a measured one from the Crystallography Open Database", "space_group": "C2/c", "cell": {"a": 25.846, "b": 4.89, "c": 11.376, "beta": 100.32}, "sites": [["C", "8f", 0.0437, 0.1695, 0.3528], ["C", "8f", 0.071, 0.3358, 0.4095], ["C", "8f", 0.0995, 0.3522, 0.081], ["C", "8f", 0.1055, 0.4576, 0.9693], ["C", "8f", 0.1342, 0.157, 0.1371], ["C", "8f", 0.1467, 0.3576, 0.9162], ["C", "8f", 0.1756, 0.0594, 0.0852], ["C", "8f", 0.1809, 0.1626, 0.9737], ["C", "8f", 0.2132, 0.1531, 0.6461], ["H", "8f", 0.0715, 0.4149, 0.1181], ["H", "8f", 0.1298, 0.0881, 0.2127], ["H", "8f", 0.151, 0.4241, 0.8401], ["H", "8f", 0.199, 0.3358, 0.6248], ["H", "8f", 0.2086, 0.0976, 0.9365], ["H", "8f", 0.2179, 0.1286, 0.7329], ["H", "8f", 0.2472, 0.1332, 0.6202], ["Te", "4e", 0, 0.8797, 0.25]]}}, "measured": ["Measured at 100 K: a = 25.846 Å, b = 4.890 Å, c = 11.376 Å and β = 100.32° (Caracelli et al., Acta Crystallographica E, 2010; COD 2225282). The relaxed volume is 3.9% smaller. In the measured cell, the relaxed fractional coordinates put every atom but H within 0.12 Å of its measured place, and every H within 0.26 Å. A measured place of H is often rough, above all where it was found with X-rays, which hardly see H and put it too near the atom that it is bonded to. One C atom's nearest C in the measured crystal lies at 1.19 Å, and in the relaxed one those two lie 1.22 Å apart. Either the calculation or the measurement may be at fault, since published coordinates are often much less sure than the cell."], "notes_on_the_results": {"notes": ["DFT reaches this structure both by itself and after a learned potential has taken the relaxation's first steps. No distortion of lower symmetry was looked for, except any that an order of spins or orbitals brings, so the crystal may be unstable against one.", "The strongest bonds, judged by their lengths, form separate C₁₈H₁₄Te groups, and the shortest contact between those is H–H at 2.13 Å. Between atoms other than H it is C–C at 3.50 Å.", "The formation energy is relative to graphite, H₂ molecules and trigonal Te.", "No moments survive from a start with parallel spins.", "The band gap is indirect, from the zone-boundary point k = (1, 0, 0) to a point near k = (0.75, 0, −0.42). At their nearest, the two edges' k-points lie 0.26 Å⁻¹ apart. The least direct gap lies at Γ. Here k is in the reciprocal axes of the conventional cell."]}, "run_times": {"relaxation_and_ground_state": ["The learned potential PET-MAD, first guess at the structure, which DFT may not use (66 atoms): 51 s on 4 vCPUs (AMD EPYC).", "r²SCAN+rVV10 single point, 3 runs (66 atoms): from 6 s (10 k-points) to 26 s (15 k-points, spin-polarised) on 16 vCPUs, summing to 54 s.", "r²SCAN+rVV10 relaxation, 5 runs (66 atoms): from 7 s (15 k-points, 2 steps) to 72 s (15 k-points, 12 steps) on 16 vCPUs, summing to 2.2 min.", "r²SCAN+rVV10 single point with band energies, 3 runs (66 atoms, 15 k-points): from 14 s (bands at 49 k-points) to 34 s (bands at 28 k-points) on 16 vCPUs, summing to 64 s.", "r²SCAN+rVV10+SOC single point with band energies (66 atoms, 10 k-points, bands at 11 k-points): 14 s on 16 vCPUs (AMD EPYC).", "Together these used 74 vCPU-minutes."]}}